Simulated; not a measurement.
{"formula": "Ge5TeSe4", "space_group": "C2/m", "property": "elastic stiffness", "method": {"name": "r²SCAN, from the stresses under strains of about 1% with the atoms relaxed, at 0 K", "program": "dft", "known_error": "In our tests of r²SCAN on semiconductors and insulators without moments, the bulk modulus was typically 6% from the measured one (167 crystals), and the shear modulus 4%, mostly too high (57)."}, "notes": ["The constants are the independent ones, in Voigt's notation, with x along a and y in the plane of a and b.", "The first three moduli are a polycrystal's, as Hill's means of Reuss's and Voigt's bounds, and they give the sound speeds and the Debye temperature. The hydrostatic bulk modulus is a single crystal's, in the limit of zero pressure. The minimum conductivity is Cahill's estimate of what vibrations alone would carry in the same solid fully disordered, at high temperature, and isn't the crystal's.", "An elastically stable crystal can still have unstable vibrations.", "The values leave out spin–orbit coupling."], "caution": "The crystal's structure or ground state is in some doubt; see the notes after the results.", "structure": {"cell": {"a": 13.344, "b": 4.028, "c": 9.889, "beta": 119.41}, "sites": [["Ge", "2a", 0, 0, 0], ["Ge", "4i", 0.2057, 0, 0.8047], ["Ge", "4i", 0.4012, 0, 0.6166], ["Te", "2c", 0, 0, 0.5], ["Se", "4i", 0.2017, 0, 0.2914], ["Se", "4i", 0.406, 0, 0.1058]], "relaxed_in": "r²SCAN", "starting_structure": "a calculated one from the Alexandria database"}, "values": {"bulk_modulus_GPa": 52.5, "shear_modulus_GPa": 44.1, "young_modulus_GPa": 103, "poisson_ratio": 0.17, "elastically_stable": true, "elastic_constants_GPa": {"C11": 100, "C12": 42.1, "C13": 21.1, "C22": 118, "C23": 12.0, "C33": 106, "C44": 41.1, "C55": 51.4, "C66": 63.4, "C15": -9.3, "C25": -17.4, "C35": 20.5, "C46": -18.7}, "density_g_per_cm3": 5.78, "hydrostatic_bulk_modulus_GPa": 52.2, "bulk_modulus_bounds_GPa": [52.2, 52.8], "shear_modulus_bounds_GPa": [40.4, 47.8], "universal_anisotropy_index": 0.93, "bulk_over_shear_modulus": 1.19, "young_moduli_along_x_y_z_GPa": [81.7, 96.1, 90.7], "linear_compressibilities_along_x_y_z_per_TPa": [6.04, 5.52, 7.62], "longitudinal_sound_speed_km_per_s": 4.39, "transverse_sound_speed_km_per_s": 2.76, "mean_sound_speed_km_per_s": 3.04, "debye_temperature_K": 317, "minimum_lattice_thermal_conductivity_W_per_m_K": 0.68}, "ground_state": {"method": "r²SCAN", "program": "dft", "energy_above_hull_meV_per_atom": 104, "magnetic_order": "none"}, "notes_on_the_results": {"notes": ["The remaining notes are on the crystal's structure and ground state.", "In r²SCAN, a gap as narrow as this crystal's is often half the real one, or less."]}, "run_times": {"this_property": ["r²SCAN relaxation in a fixed cell for the elastic constants, 9 runs (10 atoms, 240 k-points): from 21 s (5 steps) to 47 s (6 steps) on 16 vCPUs (AMD EPYC), summing to 4.9 min.", "r²SCAN single point for the elastic constants (10 atoms, 240 k-points): 22 s on 4 vCPUs (AMD EPYC).", "Together these used 80 vCPU-minutes."]}}